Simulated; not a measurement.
{"material": "amorphous SiO₂/largely crystalline HfO₂ with an oxide layer of 75% Ti and 25% V", "family": "dipole layers between amorphous silica and largely crystalline hafnia", "design": {"dopant": "V", "codopant": "Ti", "share": 75}, "added_cations_1e14_per_cm2": {"Ti": 5.44, "V": 1.81}, "method": "Learned potentials made this structure. NEP89 quenched the two films, and PET-MAD relaxed them, and then, with every mass set to 25 u, melted the middle of the stack at 5000 K, held it at 3200 K for 4.5 ps, cooled it to 1400 K in 9 ps and then to 100 K, and relaxed it. r²SCAN at 500 eV (PAW, Γ point, dipole correction) then relaxed it for up to 12 steps, towards 0.12 eV/Å. Atoms tagged 0 stayed where the potentials put them, and those tagged 2 moved as one body. The undoped stacks' and crystalline oxides' values were calculated beforehand in the DFT code, with the same PAW files. A threshold shift is the vacuum step of a blank, which is the same stack with a layer of HfO₂, less this stack's.", "check_against_measurements": "This method missed its check: for six elements, differences between mean shifts were 0.32 V off, where 0.25 was allowed and predicting no change gives 0.44. That supports a large change's direction, and not its size. The other quantities are unchecked. Measured with Ti alone, in other stacks: about +0.25 V for 1 nm of its oxide (Maeng et al., Applied Physics Letters 96, 082905, 2010). No measured shift was compared for V.", "limits": "There is no silicon channel, gate metal or fixed charge, and the layer was put at the interface by hand. The potentials have no explicit long-range electrostatics. PET-MAD's energies favour large dipoles more than r²SCAN's do, so it probably exaggerates differences between layers. The slab's free faces can set its gap. The melt's height is fixed by an assumed volume for each oxide, which the added thickness mostly repeats.", "note": "This is one small glass. Its step scatters from glass to glass by 0.6 to 1.2 V, depending on the layer, so only the mean of many is a prediction. A state's shares are as the DFT code divides it among the atoms, and another division would give other shares.", "zero_of_the_shifts": "The blank only adds HfO₂ to HfO₂, which should shift nothing, yet its vacuum step lies 0.26 ± 0.05 V from that of the stack with no layer, for an unknown cause. So the zero of these shifts is unsure by about that much, and those from the blank were mostly more negative than the measured ones. This layer's mean shift is negative from the blank and positive from the stack with no layer, so the calculation doesn't show which way it moves a threshold.", "threshold_shift_of_all_cells_V": {"mean": -0.18, "standard_error": 0.066, "cells": 126, "mean_from_the_stack_with_no_layer": 0.095}, "r2SCAN": {"vacuum_step_hafnia_less_silica_eV": -1.845, "slab_gap_eV": 2.239, "highest_filled_state_shares": {"Si": 0.02, "O": 0.94, "Hf": 0.01, "Ti": 0.02, "V": 0.0}, "lowest_empty_state_shares": {"Si": 0.0, "O": 0.27, "Hf": 0.03, "Ti": 0.0, "V": 0.7}, "threshold_shift_V": -0.177, "largest_force_left_eV_per_angstrom": 0.08, "dopants": {"Ti": {"effective_coordination_number": 4.49, "oxygen_bond_angstrom": 1.872, "share_of_its_oxygens_on_Si": 0.26, "share_of_its_oxygens_on_Hf": 0.57}, "V": {"effective_coordination_number": 4.08, "oxygen_bond_angstrom": 1.737, "share_of_its_oxygens_on_Si": 0.11, "share_of_its_oxygens_on_Hf": 0.67}}, "Si_O_Si_bridges": 42, "oxygens_on_one_Si": 12, "O_O_bonds": 0}, "structure_from_the_learned_potentials": {"cell_angstrom": [10.5, 10.5, 29.0], "elements": "Si O O Si O O Si O O O O O O O O O O O Si Si O Si O O O O Si Si O O Si O O Si Si O Si O Si Si O O O O Si Si O O O O O O O Si Si O O O Si Si Si O O Si O O O Si O O O Si O Hf Hf O Hf O O O Hf O O Hf O O O O O O Hf Hf Hf O O O O Hf O Hf Hf O O Hf Hf O O Hf O Hf Hf O Hf O Hf O Hf O O O O O Hf O O Hf O O O Hf O O O O O O O O O O O Hf O Hf Ti O O O O Ti Ti O O V Ti O O O O O V O O O O Ti O Ti O", "tags": "1101100101110010011011110110010001000101000001111001001000110110100010101112221221122122211212112222111212211222211211112211221211212112212211121111111111111111111111111", "positions_angstrom": [[6.858, 10.006, 11.741], [3.421, 6.886, 9.652], [6.627, 9.704, 5.418], [9.397, 1.478, 12.006], [9.26, 6.235, 11.59], [6.718, 4.893, 7.612], [4.509, 2.993, 8.325], [5.866, 2.988, 9.241], [7.6, 8.615, 7.71], [0.351, 0.877, 12.455], [6.353, 5.739, 13.612], [5.495, 0.132, 12.34], [5.556, 5.339, 5.275], [1.045, 4.351, 5.936], [3.781, 9.582, 9.784], [8.348, 3.036, 8.275], [1.243, 9.675, 5.549], [7.83, 4.771, 10.009], [0.114, 5.381, 11.949], [0.204, 8.68, 6.325], [1.622, 6.516, 14.77], [8.139, 2.002, 14.72], [3.02, 0.72, 12.686], [9.182, 9.098, 9.87], [4.457, 6.346, 7.394], [6.736, 1.256, 14.51], [2.935, 8.276, 10.302], [7.862, 9.688, 6.495], [9.864, 2.401, 6.238], [0.442, 4.487, 10.609], [4.021, 10.445, 8.435], [7.293, 3.114, 5.827], [2.915, 6.08, 5.302], [0.594, 3.005, 9.964], [3.371, 5.82, 8.457], [4.822, 3.277, 6.746], [7.117, 3.914, 8.856], [8.177, 0.456, 11.812], [1.555, 5.878, 6.191], [8.573, 6.208, 10.13], [3.652, 4.265, 8.875], [3.831, 10.454, 5.314], [1.917, 5.953, 7.772], [3.85, 1.557, 8.524], [6.113, 4.17, 6.273], [1.756, 1.708, 12.334], [7.352, 7.238, 9.896], [10.36, 4.738, 13.387], [9.009, 1.115, 15.796], [1.891, 1.73, 6.167], [5.171, 9.845, 7.453], [1.818, 2.257, 10.772], [8.015, 0.734, 6.983], [0.844, 2.901, 6.672], [7.057, 3.474, 16.953], [9.223, 9.119, 5.817], [2.683, 10.059, 7.599], [0.941, 3.118, 8.285], [10.451, 8.234, 9.326], [7.664, 8.731, 9.348], [2.395, 0.167, 6.112], [3.35, 8.204, 11.872], [3.82, 2.001, 18.759], [8.362, 2.306, 6.804], [1.315, 8.397, 10.182], [4.749, 7.971, 5.395], [0.517, 7.113, 5.934], [4.431, 6.442, 5.78], [6.664, 9.741, 10.114], [0.293, 8.938, 7.932], [9.739, 2.241, 10.577], [5.069, 9.499, 5.854], [3.76, 2.463, 15.344], [7.796, 2.785, 19.981], [10.364, 3.883, 17.931], [3.808, 9.156, 21.906], [4.926, 7.407, 22.195], [6.291, 0.404, 23.667], [2.918, 8.46, 16.847], [3.807, 5.661, 21.906], [4.923, 0.406, 22.192], [4.978, 7.488, 20.135], [9.217, 5.353, 16.977], [7.589, 9.15, 23.295], [3.808, 2.158, 21.904], [9.922, 9.29, 18.11], [9.059, 5.653, 21.906], [6.335, 2.15, 21.708], [8.733, 0.4, 23.717], [5.082, 7.434, 17.678], [10.266, 5.668, 15.167], [2.341, 9.154, 23.299], [2.114, 5.627, 19.775], [3.484, 3.908, 23.718], [6.742, 8.172, 15.34], [1.7, 3.647, 19.277], [8.733, 3.899, 23.716], [4.923, 3.909, 22.192], [8.738, 7.402, 23.723], [7.586, 2.149, 23.293], [4.92, 8.527, 15.912], [0.481, 1.769, 17.917], [0.633, 5.728, 18.472], [2.338, 2.156, 23.294], [5.994, 6.068, 19.083], [1.042, 3.907, 23.668], [9.06, 9.15, 21.906], [3.958, 8.719, 18.886], [8.292, 3.129, 17.978], [10.177, 7.402, 22.198], [10.173, 3.901, 22.193], [1.089, 9.145, 21.715], [7.588, 5.651, 23.295], [2.38, 10.242, 19.08], [0.776, 9.145, 19.663], [3.49, 7.409, 23.725], [1.72, 1.662, 19.551], [7.725, 6.848, 18.821], [0.882, 10.118, 15.952], [0.089, 0.489, 20.163], [6.337, 9.148, 21.711], [6.296, 7.402, 23.669], [4.258, 3.706, 17.703], [2.34, 7.642, 19.517], [6.292, 3.905, 23.666], [2.338, 5.657, 23.298], [7.009, 1.072, 19.17], [1.085, 2.15, 21.71], [5.114, 10.093, 17.518], [4.927, 1.446, 13.839], [6.336, 5.652, 21.71], [8.892, 2.335, 13.325], [1.086, 5.65, 21.713], [10.212, 7.473, 20.072], [7.703, 3.414, 15.47], [3.484, 0.408, 23.717], [9.058, 2.149, 21.902], [4.822, 0.016, 19.975], [1.047, 7.401, 23.674], [1.042, 0.406, 23.668], [6.349, 4.039, 19.783], [9.534, 7.069, 18.141], [0.034, 7.5, 16.368], [10.174, 0.401, 22.193], [1.525, 8.324, 15.697], [1.448, 6.311, 12.103], [4.142, 7.731, 14.231], [0.61, 3.848, 15.966], [9.818, 6.716, 9.153], [10.179, 0.32, 16.945], [7.316, 7.358, 13.837], [4.204, 5.723, 11.94], [2.912, 4.53, 16.673], [5.395, 0.889, 18.593], [2.791, 6.654, 13.243], [9.623, 3.707, 20.028], [5.873, 2.347, 17.247], [6.085, 4.777, 17.257], [1.884, 2.885, 13.433], [3.551, 5.021, 14.191], [4.956, 4.864, 13.116], [5.182, 3.197, 12.805], [1.869, 8.886, 13.896], [8.912, 6.855, 14.307], [3.974, 5.09, 19.172], [2.426, 3.644, 15.078], [7.183, 8.609, 12.508], [3.431, 9.447, 13.307], [4.337, 10.194, 14.81]]}, "structure_after_r2SCAN": {"cell_angstrom": [10.5, 10.5, 29.0], "elements": "Si O O Si O O Si O O O O O O O O O O O Si Si O Si O O O O Si Si O O Si O O Si Si O Si O Si Si O O O O Si Si O O O O O O O Si Si O O O Si Si Si O O Si O O O Si O O O Si O Hf Hf O Hf O O O Hf O O Hf O O O O O O Hf Hf Hf O O O O Hf O Hf Hf O O Hf Hf O O Hf O Hf Hf O Hf O Hf O Hf O O O O O Hf O O Hf O O O Hf O O O O O O O O O O O Hf O Hf Ti O O O O Ti Ti O O V Ti O O O O O V O O O O Ti O Ti O", "tags": "1101100101110010011011110110010001000101000001111001001000110110100010101112221221122122211212112222111212211222211211112211221211212112212211121111111111111111111111111", "positions_angstrom": [[7.036, 10.028, 11.715], [3.423, 6.9, 9.635], [6.627, 9.704, 5.418], [9.585, 1.482, 11.952], [9.37, 6.239, 11.564], [6.718, 4.893, 7.612], [4.509, 2.993, 8.325], [5.864, 2.994, 9.244], [7.6, 8.615, 7.71], [0.558, 0.953, 12.435], [6.625, 5.743, 13.569], [5.702, 0.163, 12.366], [5.556, 5.339, 5.275], [1.045, 4.351, 5.936], [3.793, 9.603, 9.787], [8.348, 3.036, 8.275], [1.243, 9.675, 5.549], [7.856, 4.764, 10.013], [0.261, 5.417, 11.896], [0.204, 8.68, 6.325], [1.888, 6.692, 14.612], [8.392, 2.13, 14.618], [3.261, 0.854, 12.576], [9.216, 9.08, 9.87], [4.457, 6.346, 7.394], [6.945, 1.444, 14.459], [2.951, 8.289, 10.276], [7.862, 9.688, 6.495], [9.864, 2.401, 6.238], [0.492, 4.492, 10.57], [4.021, 10.445, 8.435], [7.293, 3.114, 5.827], [2.915, 6.08, 5.302], [0.694, 3.015, 9.933], [3.371, 5.82, 8.457], [4.822, 3.277, 6.746], [7.117, 3.914, 8.856], [8.378, 0.437, 11.813], [1.555, 5.878, 6.191], [8.626, 6.191, 10.12], [3.652, 4.265, 8.875], [3.831, 10.454, 5.314], [1.917, 5.953, 7.772], [3.85, 1.557, 8.524], [6.113, 4.17, 6.273], [1.951, 1.804, 12.296], [7.403, 7.226, 9.902], [10.568, 4.818, 13.362], [9.282, 1.236, 15.662], [1.891, 1.73, 6.167], [5.171, 9.845, 7.453], [1.965, 2.353, 10.743], [8.015, 0.734, 6.983], [0.844, 2.901, 6.672], [7.428, 3.652, 16.825], [9.223, 9.119, 5.817], [2.683, 10.059, 7.599], [0.941, 3.118, 8.285], [10.478, 8.221, 9.319], [7.701, 8.717, 9.341], [2.395, 0.167, 6.112], [3.436, 8.238, 11.826], [4.178, 2.188, 18.565], [8.362, 2.306, 6.804], [1.333, 8.41, 10.185], [4.749, 7.971, 5.395], [0.517, 7.113, 5.934], [4.431, 6.442, 5.78], [6.75, 9.776, 10.106], [0.293, 8.938, 7.932], [9.881, 2.184, 10.497], [5.069, 9.499, 5.854], [4.078, 2.656, 15.354], [8.156, 2.962, 19.851], [10.711, 4.068, 17.839], [4.231, 9.35, 21.758], [5.349, 7.601, 22.047], [6.714, 0.598, 23.519], [3.217, 8.611, 16.745], [4.23, 5.855, 21.759], [5.346, 0.6, 22.044], [5.372, 7.676, 19.995], [9.555, 5.53, 16.886], [8.012, 9.344, 23.148], [4.231, 2.352, 21.757], [10.252, 9.485, 18.006], [9.482, 5.847, 21.759], [6.758, 2.344, 21.561], [9.156, 0.594, 23.57], [5.4, 7.606, 17.542], [10.554, 5.852, 15.076], [2.764, 9.348, 23.152], [2.501, 5.813, 19.602], [3.907, 4.102, 23.571], [6.977, 8.241, 15.208], [2.074, 3.831, 19.108], [9.156, 4.093, 23.568], [5.346, 4.103, 22.045], [9.161, 7.596, 23.576], [8.009, 2.344, 23.145], [5.166, 8.66, 15.771], [0.817, 1.952, 17.787], [0.998, 5.922, 18.334], [2.761, 2.35, 23.147], [6.33, 6.248, 18.914], [1.465, 4.101, 23.521], [9.483, 9.344, 21.758], [4.337, 8.913, 18.773], [8.65, 3.302, 17.856], [10.6, 7.596, 22.05], [10.596, 4.096, 22.045], [1.512, 9.339, 21.568], [8.012, 5.845, 23.148], [2.765, 10.431, 18.92], [1.164, 9.339, 19.51], [3.913, 7.603, 23.578], [2.105, 1.848, 19.376], [8.066, 7.036, 18.68], [1.24, 10.323, 15.917], [0.486, 0.677, 20.022], [6.76, 9.342, 21.564], [6.719, 7.596, 23.521], [4.604, 3.871, 17.46], [2.729, 7.83, 19.402], [6.715, 4.099, 23.519], [2.761, 5.851, 23.151], [7.374, 1.26, 19.015], [1.508, 2.344, 21.563], [5.476, 10.262, 17.366], [5.142, 1.578, 13.786], [6.759, 5.846, 21.563], [9.083, 2.428, 13.191], [1.509, 5.844, 21.565], [10.6, 7.669, 19.938], [8.068, 3.576, 15.344], [3.907, 0.602, 23.569], [9.481, 2.343, 21.755], [5.19, 0.221, 19.831], [1.47, 7.595, 23.526], [1.466, 0.6, 23.52], [6.723, 4.222, 19.658], [9.879, 7.261, 18.041], [0.342, 7.702, 16.256], [10.597, 0.595, 22.046], [1.832, 8.51, 15.575], [1.659, 6.279, 11.99], [4.307, 7.861, 14.125], [0.967, 4.033, 15.885], [9.854, 6.704, 9.126], [10.481, 0.506, 16.842], [7.577, 7.39, 13.75], [4.581, 5.868, 11.765], [3.278, 4.824, 16.487], [5.759, 1.077, 18.426], [3.039, 6.7, 13.078], [9.992, 3.904, 19.893], [6.25, 2.514, 17.101], [6.448, 4.95, 17.103], [2.125, 2.955, 13.416], [3.804, 5.118, 13.97], [5.244, 4.941, 12.94], [5.415, 3.262, 12.65], [2.04, 9.17, 13.807], [9.218, 7.03, 14.212], [4.341, 5.245, 18.975], [2.704, 3.817, 15.009], [7.37, 8.606, 12.417], [3.627, 9.585, 13.208], [4.518, 10.331, 14.73]]}, "run_times": ["melt and quench of 2 cells with the learned potential PET-MAD, 64 runs (169 atoms): 1,965 to 6,290 s each on 4 vCPUs (AMD EPYC, Intel Xeon).", "r²SCAN relaxation, 128 runs (169 atoms): 113 to 1,026 s each on 16 vCPUs (AMD EPYC, Intel Xeon).", "HSE06 single point, 4 runs (169 atoms): 698 to 1,092 s each on 16 vCPUs (AMD EPYC, Intel Xeon)."]}